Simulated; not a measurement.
{"formula": "Fe2TiO4", "space_group": "Imma", "property": "relaxed structure and ground state", "method": {"name": "PBE+U (U = 3.5 eV on Fe)", "program": "dft", "in_general": "The crystal is relaxed with density functional theory in a plane-wave PAW code, using PBE+U, with spin. That is PBE, a GGA functional, with Dudarev's U of 2.4 eV on V, 2.8 eV on Cr, 3.9 eV on Mn, 3.5 eV on Fe, 3.32 eV on Co, 6.2 eV on Ni, 4.38 eV on Mo and 6.2 eV on W. DFT starts from a learned potential's guess (PET-MAD or PET-OMat) where that lies near the starting structure, and from the starting structure too where the guess goes far. A few collinear magnetic orders are tried wherever a moment survives, and the relaxation keeps the starting symmetry unless such an order, or an order of the orbitals, lowers it. All this is at 0 K, for perfectly ordered crystals, without zero-point energy, spin–orbit coupling or long-range dispersion forces. Each U acts on the metal's d orbitals, made orthogonal to its neighbours' orbitals. The values are those that Wang et al. use (2021, Sci. Rep. 11, 15496), but we refitted V's, Cr's and Fe's to measured enthalpies, since theirs act on other orbitals and are too strong on these. With a U the d electrons can settle in several states. So where a magnetic ion's electrons have a choice of orbitals, or a magnet has little or no gap, the DFT code searches for the lowest state within the cell. Where its orbitals have less symmetry than the crystal, the atoms are free to follow.", "caveats": ["The reference energies of O₂, F₂, Cl₂ and each metal with a U, and most values of U, were fitted to measured formation enthalpies, which may have included this crystal's.", "The real crystal is a cubic inverse spinel, with Ti and Fe mixed on the octahedral sites. This is an ordered model of it, in Imma, whose a and b axes lie at 45° to the cube's."]}, "caution": "Some of these results are doubtful; see the notes after them.", "structure": {"cell": {"a": 5.94, "b": 6.013, "c": 9}, "sites": [["Fe", "4c", 0.25, 0.25, 0.25], ["Fe", "4e", 0, 0.25, 0.6378], ["Ti", "4a", 0, 0, 0], ["O", "8h", 0, 0.0053, 0.2176], ["O", "8i", 0.2245, 0.25, 0.0015]], "relaxed_in": "PBE+U (U = 3.5 eV on Fe)", "starting_structure": "a guess, made by putting its elements into the structure of NiFe2O4 from the Materials Project", "before_relaxation": {"space_group": "Imma", "cell": {"a": 6.054, "b": 6.057, "c": 8.507}, "sites": [["Fe", "4c", 0.25, 0.25, 0.25], ["Fe", "4e", 0, 0.25, 0.6225], ["Ti", "4a", 0, 0, 0], ["O", "8h", 0, 0.0135, 0.2477], ["O", "8i", 0.2404, 0.25, 0.0084]]}}, "values": {"volume_Å3_per_atom": 11.48, "density_g_per_cm3": 4.62, "formation_energy_eV_per_atom": -2.322, "band_gap_eV": 0.73, "least_direct_gap_eV": 0.8, "magnetic_order": "ferrimagnetic", "net_spin_moment_μB_per_formula_unit": 0.0, "largest_atomic_spin_moment_μB": 3.4}, "notes_on_the_results": {"notes": ["Relaxed Fe₂TiO₄: space group Imma, 14 atoms in the primitive cell, 11.48 Å³ per atom, 4.62 g/cm³", "Neighbours: Fe1 has 6 O (4 at 2.11 and 2 at 2.24 Å) [FeO₆ octahedron, angles 79 to 101°]. Fe2 has 4 O (2 at 2.01 and 2 at 2.06 Å) [FeO₄ tetrahedron, angles 99 to 113°]. Ti has 6 O (2 at 1.96 and 4 at 2.01 Å) [TiO₆ octahedron, angles 83 to 97°]. O1 has 1 Ti at 1.96 Å and 3 Fe (1 at 2.01 and 2 at 2.11 Å). O2 has 2 Ti at 2.01 Å and 2 Fe at 2.06 and 2.24 Å. The shortest Fe–Fe distance is 2.97 Å, Ti–Ti 3.01 Å and Fe–Ti 3.09 Å.", "DFT ends in this structure both from the starting structure and from a learned potential's guess.", "Formation energy: −2.322 eV per atom, from Fe's fitted energy, hcp Ti (space group P6_3/mmc) and O₂'s fitted energy.", "Magnetism: ferrimagnetic, with no net moment. Spins are parallel out to 2.97 Å, and opposed in all of the Fe1–Fe2 pairs at 3.50 Å and in none of the Fe2–Fe2 pairs at 3.59 Å. The moments within atomic spheres, whose radii are about 0.4 of each atom's shortest bond and so grow with it, are Fe1 3.40, Fe2 −3.29 μB.", "This is the lowest state found from 15 collinear starts. On the structure relaxed from parallel spins, rougher runs with fewer k-points give the states these energies in meV per Fe, by the share of pairs that are opposed: this order (none of Fe1–Fe1 at 2.98 Å, all of Fe1–Fe2 at 3.51 Å, all at 3.79 Å and none of Fe2–Fe2 at 3.89 Å), −34; half of Fe1–Fe1 at 2.98 Å, 3/4 of Fe1–Fe2 at 3.51 Å, 3/4 at 3.79 Å and none of Fe2–Fe2 at 3.89 Å, −32; none of Fe1–Fe1 at 2.98 Å, all of Fe1–Fe2 at 3.51 Å, none at 3.79 Å and all of Fe2–Fe2 at 3.89 Å, −32; all of Fe1–Fe1 at 2.98 Å, half of Fe1–Fe2 at 3.51 Å, half at 3.79 Å and none of Fe2–Fe2 at 3.89 Å, −27; parallel, 0. With each relaxed and with the full k-points, this state lies 35 meV per Fe below parallel spins. In the rougher runs, another order has nearly this one's energy, and a gap in PBE+U that is about 0.4 eV wider. The list leaves out further states, from −27 up.", "Occupations of the d shells' natural orbitals, out of 1 for each spin, with U = 3.5 eV on Fe: Fe1, majority 1.00 × 2, 0.99 × 2, 0.98 and minority 0.97, 0.14, 0.11, 0.05, 0.03; Fe2, majority 1.00, 0.99 × 4 and minority 0.98, 0.10, 0.09, 0.06, 0.05.", "These electrons may settle in several states, and this is the lowest that a search found in this cell.", "Band gap (PBE+U): 0.73 eV, from the top of the valence bands at the zone-boundary point k = (0, 0, 1) in the spin of the positive moments to the bottom of the conduction bands at Γ in the other. The least direct gap within one spin is 0.80 eV, at the zone-boundary point k = (0, 0, 1). Here k is in the reciprocal axes of the conventional cell."]}, "run_times": {"this_calculation": ["The learned potential PET-OMat, first guess at the structure, which DFT may not use (14 atoms): 14 s on 4 vCPUs (AMD EPYC).", "PBE+U single point, 25 runs: from 5 s (14 atoms, 48 k-points, light settings) to 3.6 min (14 atoms, 4×4×4 k-mesh, spin-polarised) on 4 vCPUs (Intel Xeon), summing to 18 min.", "PBE+U single point, 3 runs (spin-polarised): from 21 s (14 atoms, 72 k-points) to 1.9 min (28 atoms, 144 k-points) on 16 vCPUs (Intel Xeon), summing to 2.8 min.", "PBE+U search for the lowest filling of the orbitals, 3 runs (14 atoms, 16 k-points, spin-polarised, light settings): 8 s to 2.5 min each on 4 vCPUs (Intel Xeon), summing to 4.1 min.", "PBE+U relaxation (14 atoms, 72 k-points, spin-polarised, 8 steps): 1.9 min on 4 vCPUs (Intel Xeon).", "PBE+U relaxation, 3 runs (spin-polarised): from 47 s (14 atoms, 5×5×5 k-mesh, 8 steps) to 7.4 min (28 atoms, 30 k-points, 6 steps) on 16 vCPUs (Intel Xeon), summing to 9.5 min.", "PBE+U single point with band energies (14 atoms, 288 k-points, bands at 153 k-points, spin-polarised): 29 s on 16 vCPUs (Intel Xeon).", "PBE+U single point with band energies, 2 runs (14 atoms, 288 k-points, spin-polarised): 35 s (bands at 15 k-points) and 37 s (bands at 16 k-points) on 4 vCPUs (Intel Xeon).", "Together these used 5.1 vCPU-hours."]}}